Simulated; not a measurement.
{"formula": "Am5V2O12", "space_group": "C2/m", "property": "band gap", "method": {"name": "HSE06, without phonons or spin–orbit coupling", "program": "dft"}, "notes": ["HSE06 exaggerates a metal's splitting of the spins, and can make a half-metal of one that really has no such gap, or no moments.", "The calculation keeps the crystal's symmetry, so it could miss a gap that needs orbitals or charges to order, or atoms to pair.", "The remaining notes are on the crystal's structure and ground state.", "Nearly all the compounds of Am from which the hull is built are copies of like elements' compounds, so a missing competing phase is likelier than usual.", "A partly filled 5f shell has several states in r²SCAN, and a calculation can end in one that is up to 0.1 eV per atom above the lowest, with another gap and another ranking of the magnetic orders. In our tests against measurement, r²SCAN bound trivalent americium too weakly, by about 0.8 eV for each Am atom, and tetravalent by 0.4. So it can make americium divalent where it really isn't.", "The ground state's moments on americium are the spins alone, without the orbital moments that spin–orbit coupling brings. In trivalent americium, the usual kind, the orbital moment cancels the spin, so americium may really have no moment.", "r²SCAN puts the filled 5f levels of americium too high and the empty ones too low, which can close a gap, and then makes its magnetic order unreliable.", "r²SCAN+U can choose the wrong magnetic order, or give one to a crystal that really has none."], "caution": "Some of these results are doubtful; see the notes after them.", "structure": {"cell": {"a": 12.408, "b": 5.866, "c": 7.476, "beta": 107.4}, "sites": [["Am", "2a", 0, 0, 0], ["Am", "4i", 0.3136, 0, 0.1479], ["Am", "4i", 0.3127, 0, 0.6652], ["V", "4h", 0, 0.2326, 0.5], ["O", "4i", 0.0004, 0, 0.6796], ["O", "4i", 0.4993, 0, 0.6799], ["O", "8j", 0.1547, 0.2504, 0.0771], ["O", "8j", 0.1582, 0.2643, 0.579]], "relaxed_in": "r²SCAN+U (U = 1 eV on V)", "starting_structure": "a guess, made by putting other elements into another crystal's structure, with its cell estimated from like compounds, by learned potentials and a fit to DFT's volumes"}, "values": {"band_gap_eV": 0.0, "gap_of_one_spin_eV": 2.8, "sizes_of_the_largest_moments_within_atomic_spheres_μB": {"Am": 5.38, "V": 0.8}}, "ground_state": {"method": "r²SCAN+U", "program": "dft", "energy_above_hull_meV_per_atom": 13, "band_gap_eV": 0.0, "band_gap_with_spin_orbit_eV": 0.0, "magnetic_order": "ferrimagnetic", "kind_of_order_is_decided_in_this_method": false}, "notes_on_the_results": {"notes": ["It is a half-metal in HSE06: the minority spin has a gap of 2.80 eV, with the Fermi level about 1.0 eV above the gap's lower edge.", "HSE06's state is the lower of two that were found with the d or f orbitals filled differently, by 5 meV per atom.", "In r²SCAN+U it is a half-metal too.", "The remaining notes are on the crystal's structure and ground state.", "The magnetic order is undecided, since the lowest states are too close to rank with confidence.", "The crystal comes out as a metal with its U, which suits insulators: a U favours moments, and an order of charges or orbitals that would open a gap can be missed.", "Spin–orbit coupling takes the ground state's density of states at the Fermi level from 0.46 to 0.59 per eV per atom."], "on_the_method": {"known_error": "In our tests HSE06 and r²SCAN disagreed on which magnets are half-metals, as on Co₂MnSi and Co₂FeSi, and we have no test of one spin's gap against measurement."}}, "run_times": {"this_property": ["HSE06 single point with band energies (19 atoms, 75 k-points, bands at 15 k-points, spin-polarised): 54 min on 16 vCPUs (Intel Xeon).", "HSE06 single point with band energies, 3 runs (19 atoms, 75 k-points, bands at 15 k-points, spin-polarised): 14 to 66 min each on 32 vCPUs (Intel Xeon), summing to 2.2 h.", "PBEsol+U single point, 3 runs (19 atoms, 15 k-points, spin-polarised): 61 s to 3.8 min each on 4 vCPUs (Intel Xeon), summing to 6.5 min.", "PBEsol+U search for the lowest filling of the orbitals (19 atoms, 15 k-points, spin-polarised, light settings): 7.1 min on 4 vCPUs (Intel Xeon).", "HSE06 single point with band energies, with its SCF unconverged, 2 runs (19 atoms, 75 k-points, bands at 15 k-points, spin-polarised): 3.2 to 3.8 min each on 32 vCPUs (Intel Xeon).", "Together these used 90 vCPU-hours."]}}